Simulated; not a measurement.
{"formula": "Ba2WN3", "space_group": "P-1", "property": "electric field gradients and quadrupole couplings", "method": {"name": "r²SCAN", "program": "dft", "known_error": "In our tests on 74 crystals, 83 quadrupole couplings of various elements lay typically 10% from the measured ones, and within 25% four times in five, though small ones can be far off."}, "notes": ["The gradients are for atoms at rest. Vzz is the tensor's principal value of largest size. A coupling is the size of eQVzz/h, for the isotope's tabulated quadrupole moment Q (Stone, IAEA, INDC(NDS)-0833, 2021). A site's number counts its element's sites in the structure's order.", "Spin–orbit coupling is left out, which can move the gradients at and beside W. In our tests it moved some heavy elements' by next to nothing, and Bi's in Bi₂Se₃ by over half.", "We haven't compared a gradient at W with measurement, so the known error doesn't cover it."], "caution": "Some of these results are doubtful; see the notes after them.", "values": {"sites": {"Ba1": {"Vzz_1e21_V_per_m2": -8.36, "asymmetry": 0.35, "isotope": "137Ba", "quadrupole_coupling_size_MHz": 47.7, "highest_NQR_line_MHz": 24.3}, "Ba2": {"Vzz_1e21_V_per_m2": 5.6, "asymmetry": 0.75, "isotope": "137Ba", "quadrupole_coupling_size_MHz": 32.0, "highest_NQR_line_MHz": 17.4}, "W": {"Vzz_1e21_V_per_m2": -22.1, "asymmetry": 0.73}, "N1": {"Vzz_1e21_V_per_m2": -3.45, "asymmetry": 0.85, "Vzz_axis": "towards a neighbouring W", "isotope": "14N", "quadrupole_coupling_size_MHz": 1.7, "highest_NQR_line_MHz": 1.64}, "N2": {"Vzz_1e21_V_per_m2": -2.03, "asymmetry": 0.64, "Vzz_axis": "at 49° to its shortest bond (to W)", "isotope": "14N", "quadrupole_coupling_size_MHz": 1.0, "highest_NQR_line_MHz": 0.915}, "N3": {"Vzz_1e21_V_per_m2": -3.22, "asymmetry": 0.93, "Vzz_axis": "towards a neighbouring W", "isotope": "14N", "quadrupole_coupling_size_MHz": 1.59, "highest_NQR_line_MHz": 1.56}}}, "structure": {"cell": {"a": 6.198, "b": 6.434, "c": 7.248, "alpha": 72.55, "beta": 68, "gamma": 63.55}, "sites": [["Ba", "2i", 0.0787, 0.192, 0.1799], ["Ba", "2i", 0.3423, 0.57, 0.292], ["W", "2i", 0.3552, 0.0601, 0.6888], ["N", "2i", 0.1132, 0.3509, 0.75], ["N", "2i", 0.3178, 0.915, 0.496], ["N", "2i", 0.4099, 0.8373, 0.9103]], "relaxed_in": "r²SCAN", "starting_structure": "a guess, made by putting other elements into a known structure and scaling its cell"}, "ground_state": {"method": "r²SCAN", "program": "dft", "energy_above_hull_meV_per_atom": 1, "magnetic_order": "none"}, "notes_on_the_results": {"notes": ["By Löwdin's projections, N1's p orbital along the axis of Vzz holds 1.42 electrons, and the two across it 1.37 each on average; N2's p orbital along the axis of Vzz holds 1.42 electrons, and the two across it 1.36 each on average; N3's p orbital along the axis of Vzz holds 1.40 electrons, and the two across it 1.35 each on average. These counts move charge from anions to cations, so they compare only between sites with like neighbours, and to about 0.03 electron. In our tests an imbalance of under 0.2 electron followed the gradient poorly.", "Where the asymmetry is near 1, Vzz's sign and axis say little.", "The remaining notes are on the crystal's structure and ground state.", "At its size, the gap in r²SCAN is typically 20 to 40% too narrow, by our tests, and can be under half the real one."]}, "run_times": {"this_property": ["r²SCAN single point with electric field gradients (12 atoms, 180 k-points): 12 s on 16 vCPUs (AMD EPYC).", "r²SCAN single point (12 atoms, 180 k-points): 14 s on 16 vCPUs (AMD EPYC).", "Together these used 6.9 vCPU-minutes."]}}